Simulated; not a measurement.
{"formula": "AgNi2CoF8", "space_group": "Cmmm", "property": "effective masses", "method": {"name": "r²SCAN+U without spin–orbit coupling or phonons, as the bare bands' conductivity masses, averaged over each edge's carriers at 300 K", "program": "The DFT code and BoltzTraP2 26.3.1", "known_error": "Our tests don't cover masses that fail their checks, or that are from a gap under 0.1 eV."}, "notes": ["Carrier masses, by BoltzTraP2 on the DFT code's bands in r²SCAN+U without spin–orbit coupling, whose gap is 0.07 eV. They are averaged over the carriers in all of a band edge's valleys at 300 K, with one relaxation time. Below, k is in the reciprocal axes of the conventional cell. The figures in these notes are only a guide, and aren't given as values.", "These masses can depend strongly on the U, and with the same U two codes differed by a quarter in one of our tests. Real carriers in such a crystal may hop as small polarons, which are left out.", "The remaining notes are on the crystal's structure and ground state.", "r²SCAN+U can choose the wrong magnetic order, or give one to a crystal that really has none."], "caution": "Some of these results are doubtful; see the notes after them.", "structure": {"cell": {"a": 6.67, "b": 6.694, "c": 6.491}, "sites": [["Ag", "2a", 0, 0, 0], ["Ni", "4l", 0, 0.5, 0.2586], ["Co", "2d", 0, 0, 0.5], ["F", "4g", 0.3169, 0, 0], ["F", "4h", 0.3048, 0, 0.5], ["F", "8n", 0, 0.2067, 0.2769]], "relaxed_in": "r²SCAN+U (U = 2.4 eV on Ni and 2.3 eV on Co)", "starting_structure": "a calculated one from the Alexandria database"}, "values": {"electron_mass_mₑ": null, "hole_mass_mₑ": null}, "ground_state": {"method": "r²SCAN+U", "program": "dft", "energy_above_hull_meV_per_atom": 36, "magnetic_order": "ferrimagnetic"}, "notes_on_the_results": {"notes": ["Electrons, whose edge lies at the zone-boundary point k = (0, 1, 0.5): 0.88 mₑ along a, 0.94 along c and 12.8 along b, with a harmonic mean of 1.31. Their density-of-states mass, that of one band with both spins which would hold as many carriers as all their valleys do, is 1.11 mₑ. At the edge's own wavevector, the next band of its spin lies 3.40 eV higher. Among the states within 0.1 eV of the edge, that vertical distance falls to about 3.30 eV. The other spin's edge lies about 3.52 eV higher.", "Holes, whose edge lies at the zone-boundary point k = (0, 1, 0.5): 0.99 mₑ along c, 20.1 along a and 28.1 along b, with a harmonic mean of 2.73. Their density-of-states mass, that of one band with both spins which would hold as many carriers as all their valleys do, is 5.03 mₑ. At the edge's own wavevector, the next band of its spin lies 0.49 eV lower. Among the states within 0.1 eV of the edge, that vertical distance falls to about 0.31 eV. The other spin's edge lies about 0.41 eV lower.", "With a gap under 0.1 eV the masses are unsure, since a slight error in the levels could close it, or change a light mass greatly.", "The remaining notes are on the crystal's structure and ground state.", "The crystal has moments on Ag, which has no U, and in our tests on such compounds so narrow a gap in r²SCAN+U was typically a seventh of HSE06's."]}, "run_times": {"this_property": ["r²SCAN+U single point with band energies, 6 runs (12 atoms, 640 k-points, spin-polarised): from 18 s (bands at 90 k-points) to 33 s (bands at 320 k-points) on 16 vCPUs (AMD EPYC), summing to 2.6 min.", "BoltzTraP2, band interpolation and Boltzmann transport (12 atoms, 5 bands, 660 irreducible k-points): 32 s on 4 vCPUs (AMD EPYC).", "Together these used 44 vCPU-minutes."]}}